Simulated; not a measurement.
{"formula": "Ag2Mo2O7", "space_group": "P-1", "property": "point defect", "of": {"defect": "O vacancy", "site": ["O", "2i", 0.1669, 0.0537, 0.6667]}, "method": {"name": "r²SCAN supercell at one k-point, searched from several starting structures in PBEsol, corrected for its size, and set against HSE06's band edges", "program": "VASP 6.6.1, with our DFT code for the band edges and the permittivity, and pydefect 0.10.1 for the correction", "known_error": "Seven anion vacancies' levels were 0.6 eV from measured ones on average; formation energies were 0.5 eV off for Schottky and Frenkel pairs, nearly all in halides, and a like calculation of neutral oxygen vacancies was 0.8 eV off."}, "notes": ["In such a compound of Mo, HSE06's gap may be too wide as well as too narrow, and the levels' depths err with it. The edges' error also passes into the formation energies of charged states, and of those with a shallow or localised carrier.", "The remaining notes are on the crystal's structure and ground state.", "r²SCAN puts Cu's and Ag's filled d levels too high, so such a compound's gap is typically 0.8 to 1.5 eV too narrow, and can close."], "caution": "Some of these results are doubtful; see the notes after them.", "values": {"host_band_gap_eV": 3.08, "stable_charges": [2, 1, 0], "further_charges_may_be_stable": true, "transition_levels": [{"charges": "+2/+1", "above_valence_band_eV": 1.83, "below_conduction_band_eV": 1.25}, {"charges": "+1/0", "above_valence_band_eV": null, "below_conduction_band_eV": null}], "formation_energy_with_fermi_level_at_valence_band_top_eV": {"+2": -1.15, "+1": 0.68, "0": null}, "formation_energy_with_fermi_level_in_mid_gap_eV": 1.93, "growth_for_these_energies": {"chemical_potentials_from_elements_at_0_K_eV": {"O": -0.83}, "in_equilibrium_with": ["elemental Ag", "solid Ag₄Mo₅O₁₇ (structure by analogy)"]}, "unpaired_electrons": {"+2": 0, "+1": 1}, "capture_of_a_carrier": {"charge_before": 1, "captures": "hole", "zero_phonon_line_eV": 1.83, "relaxation_energy_eV": 0.98, "mean_phonon_energy_meV": 52, "huang_rhys_factor": 18.8, "classical_barrier_to_nonradiative_capture_eV": 0.18, "emission_peak_if_radiative_eV": 0.85, "emission_width_at_300_K_eV": 0.61}}, "structure": {"cell": {"a": 6.07, "b": 7.523, "c": 7.672, "alpha": 111.51, "beta": 92.5, "gamma": 113.14}, "sites": [["Ag", "2i", 0.2061, 0.2135, 0.2255], ["Ag", "2i", 0.2266, 0.7286, 0.5428], ["Mo", "2i", 0.2408, 0.7295, 0.0433], ["Mo", "2i", 0.3293, 0.3247, 0.7472], ["O", "2i", 0.075, 0.3789, 0.8928], ["O", "2i", 0.1388, 0.7502, 0.8383], ["O", "2i", 0.1669, 0.0537, 0.6667], ["O", "2i", 0.2501, 0.3902, 0.5647], ["O", "2i", 0.3571, 0.6409, 0.2682], ["O", "2i", 0.374, 0.9904, 0.2174], ["O", "2i", 0.4955, 0.3347, 0.0329]], "relaxed_in": "r²SCAN", "starting_structure": "a measured one from the Crystallography Open Database"}, "ground_state": {"method": "r²SCAN", "program": "our DFT code", "energy_above_hull_meV_per_atom": 0, "magnetic_order": "none"}, "notes_on_the_results": {"notes": ["Charges from +2 to 0 were calculated, in a supercell of 88 atoms whose images lie 10.0 Å apart. There, at one mean-value k-point, away from Γ, VASP relaxed seven defect structures with PBEsol, and then, with r²SCAN, the best at each charge that the defect held. A relaxation stops, often at its first step in the second functional, once it is predicted to gain under 4 meV more in the first or 8 meV in the second, and that gain is counted. One that runs out of steps may have up to 50 meV left. The size correction (after Kumagai and Oba) uses a static permittivity of 10 to 24 by axis. Of three sites it is on the one that is lowest at a charge of +2, by 0.02 and 0.02 eV in PBEsol. Its other charges were started only there, and on another site its levels may differ. Of the seven sites that O has, only three were calculated.", "Aligned by the mean electrostatic potential, HSE06's valence-band top lies 0.75 eV below r²SCAN's, and its conduction-band bottom 0.34 eV above r²SCAN's, whose gap is 2.00 eV with the supercell's settings. Unless it is said below, a deep level stays put while those edges move, so its depth changes by that edge's shift.", "The level (+1/0) isn't given: a further electron may well be held like the one before it, but this method can't show how deeply. It isn't known whether the defect can turn negative.", "At a charge of +2, its nearest Mo (at first 1.72 Å away) moves about 0.6 Å outwards. At a charge of +1, with one unpaired electron and 81% of the atoms' spin on one Mo, its nearest Mo (at first 1.72 Å away) moves about 0.55 Å outwards.", "By these energies the crystal can't form from O₂ at 1000 K and 1 bar (−1.10 eV for O), so the growth that needs the least of that gas is taken, whether or not it is the best.", "At a charge of +1 the defect can capture a hole from the valence-band top, which frees 1.83 eV. The atoms then move, by 4.2 amu^½ Å in mass-weighted distance, and give 0.98 eV to phonons, so the emission peaks at 0.85 eV. Of that relaxation, 0.23 eV is the correction for the cell's size, mostly for the ions' polarisation beyond it. The motion and its forces are only those within the cell. By the forces that set off that motion, the phonons' mean energy is 52 meV, and so the Huang–Rhys factor is 19. That makes the band 0.53 eV wide at half its height in the cold, and 0.61 eV at 300 K. The two states' parabolas cross 0.18 eV up, which is the classical barrier to capture without light. Any error in HSE06's gap passes into these energies. Stiff modes rule the phonons' mean energy, so the Huang–Rhys factor is a lower bound. The hole is taken from its band's edge, though by this method it first traps itself in this crystal, by 0.35 eV, which would lower the zero-phonon line by as much. In our tests in GaN, this method's emission peaks were 0.15 to 0.9 eV too low.", "These further numbers aren't settled. By r²SCAN's own states, at +2, +1 and 0, (+1/0) lies 0.09 eV inside the conduction band. A carrier in a wide orbital is counted from its band edge there, and moves with it from r²SCAN to HSE06. The energy of so spread an electron depends on the cell. At its one k-point, the perfect crystal's lowest empty level lies 0.03 eV above the conduction-band bottom.", "These numbers aren't settled, and are only for information. With the Fermi level at the valence-band top, the formation energy came out at 3.65 eV or less at a charge of 0. A bound isn't a run's energy, but that of the next charge with a weakly bound carrier added.", "With the Fermi level less than 0.57 eV above the valence-band top its energy is below zero, so it would form until it had pushed the Fermi level back.", "Another form of this crystal is 2 meV per atom lower, so this one may be unstable to a distortion that this supercell can't hold."]}, "run_times": {"this_property": ["Our DFT code, r²SCAN single point (22 atoms, 36 k-points): 15 s on 4 vCPUs (AMD EPYC).", "Our DFT code, HSE06 single point with band energies (22 atoms, 36 k-points, bands at 2 k-points): 2.8 min on 16 vCPUs (AMD EPYC).", "Our DFT code, r²SCAN single point with band energies (22 atoms, 64 k-points, bands at 4 k-points): 10 s on 16 vCPUs (AMD EPYC).", "Our DFT code, r²SCAN DFPT Γ-point phonons, permittivity and Born charges with their ground state (22 atoms, 64 k-points, further k-points of its own for the field's response): 92 s on 16 vCPUs (AMD EPYC).", "pydefect, finite-size charge corrections, 10 runs: 2 to 5 s each on 4 vCPUs (AMD EPYC), summing to 26 s.", "Its runs, timed or not, include those on the perfect crystal, and any on an element, but not those behind its hull of competing phases."]}}